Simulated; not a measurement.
{"formula": "Tl2Mg(CO3)2", "space_group": "R-3", "property": "Bader charges", "method": {"name": "r²SCAN+rVV10, with Bader's analysis of the density", "program": "our DFT code", "known_error": "In our tests on over 100 crystals, our DFT code's and VASP's mean charges of an element differed by 0.01 e in the median, and by about 0.3 e at most, in perchlorates, where our DFT code's match a calculation with all the electrons."}, "notes": ["A Bader charge is not an oxidation state: in a salt it's usually smaller, and in an alloy it also counts how the atoms share the space.", "Our own script averages the atoms' charges, and gives any maximum of the density on a bond between two like atoms of a non-metal or metalloid to those atoms.", "The values leave out spin–orbit coupling.", "The remaining notes are on the crystal's structure and ground state.", "The gap in r²SCAN+rVV10 is typically 20 to 30% too narrow, by our tests.", "With spin–orbit coupling a gap in r²SCAN+rVV10 is usually too narrow, so it needn't be nearer the real one than the gap without."], "values": {"mean_charges_e": {"Tl": 0.75, "Mg": 1.79, "C": 2.37, "O": -1.34}, "mean_basin_volumes_Å3": {"Tl": 29.8, "Mg": 4.6, "C": 3.2, "O": 14.2}}, "structure": {"cell": {"a": 4.961, "c": 22.109}, "sites": [["Tl", "6c", 0, 0, 0.2152], ["Mg", "3a", 0, 0, 0], ["C", "6c", 0, 0, 0.3865], ["O", "18f", 0.047, 0.4488, 0.2789]], "relaxed_in": "r²SCAN+rVV10", "starting_structure": "a calculated one, made by putting other elements into a structure from the Materials Project or the Crystallography Open Database and relaxing it with the learned potential PET-OMat"}, "ground_state": {"method": "r²SCAN+rVV10", "program": "our DFT code", "energy_above_hull_meV_per_atom": 4, "magnetic_order": "none"}, "run_times": {"this_property": ["Our DFT code, r²SCAN+rVV10 single point with Bader charges (11 atoms, 256 k-points): 32 s on 4 vCPUs (Intel Xeon)."]}}